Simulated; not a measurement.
{"series": "A metal's adatom takes a ligand from the terrace and desorbs (the metal and its face: Ru on Ru(0001); the atoms of that element that it already has: 2; its other ligands, which are O atoms: 0; the atoms of that element on the cell's terrace: 1)", "what_changes": "the element that it takes", "about": "These values are gathered from the members' own records, and the series may have further members that aren't given here. A pair of members is compared in the methods that have both. The methods disagree on it if two put it in opposite orders, each by more than any stated margin, and it's otherwise too close to tell if one is within that margin. Signs are counted likewise. A percentage is null where the mean size is within the margin. Agreement between methods doesn't show that they're right.", "quantities": [{"quantity": "the barrier to the ligand's uptake, from the lowest earlier minimum, in eV"}, {"quantity": "the reaction energy of the ligand's uptake, to the lowest adsorbed product found, in eV", "methods_and_checks": ["Plane-wave PAW DFT on slabs in the DFT code, with no zero-point terms. A learned potential proposed the structures, r²SCAN+rVV10 converged them, and any other method is a single point on those. This sort of step hasn't been checked against measurements. In a related check of 14 measured bonds of H, O, Cl and I atoms to metals, r²SCAN+rVV10 overbound by a mean 12% (28% in the four with a halogen), where RPBE erred by 5%. RPBE has no dispersion term, so can put a state that dispersion binds, as it does a large adsorbed molecule, far too high. The methods' agreement is therefore also counted without it."], "agreement": {"margin": 0.03, "all methods but RPBE": {"on_each_pair's_order": {"agree": 3, "disagree": 0}}, "all methods": {"on_each_pair's_order": {"agree": 3, "disagree": 0}}, "rev-vdW-DF2 against r²SCAN+rVV10": {"on_each_pair's_order": {"agree": 3, "disagree": 0}, "mean_difference": -0.11, "mean_absolute_difference_as_percent_of_the_mean_size": 16.7}, "RPBE against r²SCAN+rVV10": {"on_each_pair's_order": {"agree": 3, "disagree": 0}, "mean_difference": -0.297, "mean_absolute_difference_as_percent_of_the_mean_size": 44.9}}}, {"quantity": "the desorption energy of the lowest adsorbed product found, in eV", "methods_and_checks": ["Plane-wave PAW DFT on slabs in the DFT code, with no zero-point terms. A learned potential proposed the structures, r²SCAN+rVV10 converged them, and any other method is a single point on those. This sort of step hasn't been checked against measurements. In a related check of 14 measured bonds of H, O, Cl and I atoms to metals, r²SCAN+rVV10 overbound by a mean 12% (28% in the four with a halogen), where RPBE erred by 5%. RPBE has no dispersion term, so can put a state that dispersion binds, as it does a large adsorbed molecule, far too high. The methods' agreement is therefore also counted without it."], "agreement": {"margin": 0.03, "all methods but RPBE": {"on_each_pair's_order": {"agree": 2, "disagree": 1}}, "all methods": {"on_each_pair's_order": {"agree": 2, "disagree": 1}}, "rev-vdW-DF2 against r²SCAN+rVV10": {"on_each_pair's_order": {"agree": 2, "disagree": 1}, "mean_difference": -0.233, "mean_absolute_difference_as_percent_of_the_mean_size": 4.6}, "RPBE against r²SCAN+rVV10": {"on_each_pair's_order": {"agree": 3, "disagree": 0}, "mean_difference": -1.76, "mean_absolute_difference_as_percent_of_the_mean_size": 35.0}}}, {"quantity": "the reaction energy, to the product in the gas, in eV", "methods_and_checks": ["Plane-wave PAW DFT on slabs in the DFT code, with no zero-point terms. A learned potential proposed the structures, r²SCAN+rVV10 converged them, and any other method is a single point on those. This sort of step hasn't been checked against measurements. In a related check of 14 measured bonds of H, O, Cl and I atoms to metals, r²SCAN+rVV10 overbound by a mean 12% (28% in the four with a halogen), where RPBE erred by 5%. RPBE has no dispersion term, so can put a state that dispersion binds, as it does a large adsorbed molecule, far too high. The methods' agreement is therefore also counted without it."], "agreement": {"margin": 0.03, "all methods but RPBE": {"on_each_pair's_order": {"agree": 2, "disagree": 1}}, "all methods": {"on_each_pair's_order": {"agree": 2, "disagree": 1}}, "rev-vdW-DF2 against r²SCAN+rVV10": {"on_each_pair's_order": {"agree": 2, "disagree": 1}, "mean_difference": -0.343, "mean_absolute_difference_as_percent_of_the_mean_size": 6.0}, "RPBE against r²SCAN+rVV10": {"on_each_pair's_order": {"agree": 2, "disagree": 1}, "mean_difference": -2.07, "mean_absolute_difference_as_percent_of_the_mean_size": 36.3}}}]}